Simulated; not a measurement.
{"formula": "CaCrIrO6", "space_group": "P-31c", "property": "relaxed structure and formation energy", "method": {"name": "r²SCAN", "program": "dft", "known_error": "On oxides and halides in our tests, it missed measured formation enthalpies by 0.07 eV per atom and volumes by 1% on average. Its competing phases and elements may have used any of our builds. Put on one zero, their energies agreed within 0.13 meV per atom in nine of ten, but about one magnetic run in fifty ended in another state."}, "notes": ["A learned potential took the relaxation's first steps, and DFT finished it. No distortion of lower symmetry was looked for, except any that an order of spins or orbitals brings, so the crystal may be unstable against one.", "The values with spin–orbit coupling rest on a further run, with no atom moved and the spins started along c. All the others leave it out.", "The hull is built from a list of measured and predicted phases of these elements, in the same method. Most of those were relaxed by a learned potential and then loosely by DFT, which in a few left the potential's cell as it was.", "In our tests the cohesive energies of 22 transition metals missed by 0.4 eV per atom on average, and a compound carries its elements' errors in proportion.", "Our list of phases has no other structure of this formula, so none was compared.", "Its gap is called direct or indirect in the zone of the magnetic cell, which is twice as large as the crystal's primitive cell and folds its bands.", "The magnetic orders were compared without spin–orbit coupling, which is strong on Ir, and can change which is lowest.", "r²SCAN can choose the wrong magnetic order, or give one to a crystal that really has none."], "caution": "Some of these results are doubtful; see the notes after them.", "values": {"formation_energy_eV_per_atom": -1.819, "energy_above_hull_meV_per_atom": 183, "cohesive_energy_eV_per_atom": 5.12, "band_gap_eV": 0.19, "gap_is_direct": false, "least_direct_gap_eV": 0.24, "density_g_per_cm3": 5.71, "volume_Å3_per_atom": 12.29, "magnetic_order": "antiferromagnetic", "kind_of_order_is_decided_in_this_method": true, "net_moment_μB_per_formula_unit": 0.0, "formation_energy_with_spin_orbit_eV_per_atom": -1.829, "band_gap_with_spin_orbit_eV": 0.17, "dimensions_of_bonding": 3, "is_polar": false, "nearest_neighbours_Å": {"Cr–O": 1.89, "Ir–O": 1.93, "Ca–O": 2.37}, "neighbours": {"Ca": "6 O at 2.37 Å [CaO₆ octahedron, angles 87 to 93°]", "Cr": "6 O at 1.89 Å [CrO₆ octahedron, angles 81 to 94°]", "Ir": "6 O at 1.93 Å [IrO₆ octahedron, angles 79 to 94°]", "O": "1 Cr at 1.89 Å, 1 Ir at 1.93 Å (Cr–O–Ir 100°) and 1 Ca at 2.37 Å"}, "shortest_distances_of_other_pairs_Å": {"Cr–Ir": 2.93, "Ca–Cr": 3.84, "Ca–Ir": 3.84}, "lowest_mixture_of_other_formulas": [{"formula": "CaCrO4", "space_group": "I4_1/amd", "share_of_atoms": 0.667, "formation_energy_eV_per_atom": -2.529, "structure_is_from": "the Materials Project"}, {"formula": "IrO2", "space_group": "P4_2/mnm", "share_of_atoms": 0.333, "formation_energy_eV_per_atom": -0.949, "structure_is_from": "the Materials Project"}], "energy_above_that_mixture_meV_per_atom": 183}, "structure": {"cell": {"a": 5.068, "c": 9.948}, "sites": [["Ca", "2b", 0, 0, 0], ["Cr", "2c", "1/3", "2/3", 0.25], ["Ir", "2d", "2/3", "1/3", 0.25], ["O", "12i", -0.0054, 0.3683, 0.6457]], "relaxed_in": "r²SCAN", "before_relaxation": {"source": "a calculated one from the Alexandria database", "space_group": "P-31c", "cell": {"a": 5.18, "c": 9.997}, "sites": [["Ca", "2b", 0, 0, 0], ["Cr", "2c", "1/3", "2/3", 0.25], ["Ir", "2d", "2/3", "1/3", 0.25], ["O", "12i", 0.007, 0.373, 0.6439]]}}, "notes_on_the_results": {"notes": ["Through its 6 O, Ca shares corners with 6 Cr and 6 Ir. Through its 6 O, Cr shares edges with 3 Ir, and corners with 6 Ca. Through its 6 O, Ir shares edges with 3 Cr, and corners with 6 Ca.", "The formation energy is relative to fcc Ca, antiferromagnetic bcc Cr, fcc Ir and O₂ molecules.", "In its magnetic order, a distortion strains the crystal by up to 1.1% and shifts atoms by up to 0.04 Å, which is averaged out in the structure that is given. Before that averaging, Cr has 6 O (2 at 1.86, 2 at 1.88 and 2 at 1.93 Å); Ir has 6 O (2 at 1.90 and 4 at 1.94 Å).", "Spin–orbit coupling changes the gap by at most a third, and on average narrows the direct gaps by under a third of the least one, so the bands are taken not to be inverted by it. Its band edges weren't searched for again with spin–orbit coupling, so its gap with that may be too wide.", "Without a U, the gap in r²SCAN of a compound with moments on an open d shell can be several times too narrow."]}, "run_times": {"relaxation_and_ground_state": ["The learned potential PET-OMat, first guess at the structure, which DFT may not use (18 atoms): 13 s on 4 vCPUs (AMD EPYC).", "r²SCAN single point, 7 runs (18 atoms): from 11 s (48 k-points, spin-polarised) to 39 s (150 k-points, spin-polarised, light settings) on 4 vCPUs (AMD EPYC), summing to 3.0 min.", "r²SCAN single point, 18 runs (spin-polarised): from 8 s (18 atoms, 150 k-points, light settings) to 67 s (72 atoms, 48 k-points, light settings) on 16 vCPUs (AMD EPYC), summing to 7.5 min.", "r²SCAN relaxation (18 atoms, 256 k-points, spin-polarised, 6 steps): 1.7 min on 16 vCPUs (AMD EPYC).", "r²SCAN single point (18 atoms, 150 k-points, spin-polarised, light settings): 40 s on 4 vCPUs (AMD EPYC).", "r²SCAN single point, 3 runs (spin-polarised): from 20 s (18 atoms, 192 k-points, light settings) to 1.8 min (36 atoms, 96 k-points, light settings) on 16 vCPUs (AMD EPYC), summing to 2.9 min.", "r²SCAN relaxation, 4 runs (spin-polarised): from 24 s (18 atoms, 500 k-points, 4 steps) to 95 s (36 atoms, 96 k-points, 10 steps) on 16 vCPUs (AMD EPYC), summing to 4.0 min.", "r²SCAN single point with band energies, 3 runs (36 atoms, spin-polarised): from 22 s (36 k-points, bands at 15 k-points) to 90 s (90 k-points, bands at 122 k-points) on 16 vCPUs (AMD EPYC), summing to 2.7 min.", "r²SCAN+SOC single point with band energies (36 atoms, 36 k-points, bands at 15 k-points): 72 s on 16 vCPUs (AMD EPYC).", "Together these used 5.6 vCPU-hours."]}}